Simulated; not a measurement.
{"formula": "Sr2Al2GeO7", "space_group": "P2_1", "property": "refractive index and optical absorption", "method": {"name": "r²SCAN by independent particles, moved to HSE06's gap, without excitons, local fields, phonons or spin–orbit coupling", "program": "dft", "known_error": "In our tests on 54 crystals with direct gaps over 1.2 eV, it missed the refractive index measured below the gap by 3% on average, while Abbe numbers were about a quarter too high, and absorption near the edge was often only half the measured."}, "notes": ["The remaining notes are on the crystal's structure and ground state.", "The gap in r²SCAN is typically 20 to 30% too narrow, by our tests."], "structure": {"cell": {"a": 5.337, "b": 7.921, "c": 7.93, "beta": 90.72}, "sites": [["Sr", "2a", 0.0058, 0, 0.3988], ["Sr", "2a", 0.0176, 0.3219, 0.0749], ["Al", "2a", 0.4681, 0.5225, 0.8949], ["Al", "2a", 0.4991, 0.6673, 0.25], ["Ge", "2a", 0.4644, 0.8097, 0.6082], ["O", "2a", 0.2101, 0.0236, 0.111], ["O", "2a", 0.2135, 0.3069, 0.3924], ["O", "2a", 0.3114, 0.7452, 0.4184], ["O", "2a", 0.3182, 0.335, 0.8236], ["O", "2a", 0.3187, 0.0051, 0.6519], ["O", "2a", 0.3237, 0.5744, 0.0874], ["O", "2a", 0.3295, 0.6747, 0.7572]], "relaxed_in": "r²SCAN", "starting_structure": "a guess, made by putting other elements into another crystal's structure, and relaxing or resizing it with learned potentials"}, "values": {"refractive_index_at_long_wavelengths": 1.68, "electronic_permittivity": 2.81, "refractive_index_at_589_nm": 1.69, "refractive_index_at_589_nm_by_polarisation": {"along b": 1.68, "along c": 1.69, "along a": 1.71}, "birefringence_at_long_wavelengths": 0.021, "birefringence_at_589_nm": 0.022, "abbe_number": 57, "onset_of_direct_absorption_at_1_per_μm_eV": 5.67, "onset_above_band_gap_eV": 0.29, "onset_of_direct_absorption_at_10_per_μm_eV": 6.82, "direct_absorption_at_589_nm_per_μm": 0, "efficiency_of_an_ideal_solar_cell_0.5_μm_thick_by_direct_absorption_percent": 0.0}, "ground_state": {"method": "r²SCAN", "program": "dft", "energy_above_hull_meV_per_atom": 0, "magnetic_order": "none"}, "notes_on_the_results": {"notes": ["Every transition is moved up by 1.07 eV, which makes the least direct gap 5.57 eV, as in HSE06. The band gap in HSE06 is 5.38 eV, and without phonons nothing is absorbed between the two.", "The transition across r²SCAN's least direct gap, at Γ, is weak: its Kane energy 2|p|²/m is 0.59 eV, as a mean over polarisations. The first transition at that point whose mean Kane energy is 1 eV or more lies 0.60 eV higher.", "Some polarisation reaches 1 per μm at 5.61 eV, and at 6.14 eV all of them do, a spread of 0.53 eV. The first polarisation lies along b and the last along a, 90° apart.", "Up to 13 eV, the mean ε₂, smoothed, has a peak of 3.3 at 10.8 eV.", "The onsets share the error of HSE06's gap. In our tests on crystals other than halides to which it gave 4 to 6 eV, HSE06 missed 14 measured band gaps by 0.4 eV on average, nearly always too narrow, and 28 edges of absorption by as much, either way."]}, "run_times": {"this_property": ["HSE06 single point with band energies (24 atoms, 16 k-points, bands at 4 k-points): 37 s on 16 vCPUs (AMD EPYC).", "r²SCAN single point with independent-particle optics, 2 runs (24 atoms, 54 k-points): 46 s (1 k-point for the optics, 62 empty bands) and 14 min (92 empty bands) on 4 vCPUs (AMD EPYC).", "Together these used 69 vCPU-minutes."]}}